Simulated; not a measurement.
{"formula": "AgTaO3", "space_group": "R-3c", "property": "relaxed structure and ground state", "method": {"name": "optB88-vdW", "program": "VASP 6.6.1", "in_general": "The crystal is relaxed with density functional theory in VASP, a plane-wave PAW code, using optB88-vdW, a nonlocal van der Waals functional, with spin. DFT starts from a learned potential's guess (PET-MAD or PET-OMat) where that lies near the starting structure, and from the starting structure too where the guess goes far. A few collinear magnetic orders are tried wherever a moment survives, and the relaxation keeps the starting symmetry unless such an order lowers it. All this is at 0 K, for perfectly ordered crystals, without zero-point energy, spin–orbit coupling or a Hubbard U. VASP gives the energies, forces and stresses, and our own optimiser moves the atoms and the cell, with the stress corrected for the finite cutoff."}, "values": {"volume_Å3_per_atom": 12.32, "density_g_per_cm3": 9.08, "formation_energy_eV_per_atom": -2.228, "band_gap_eV": 1.92, "least_direct_gap_eV": 2.01, "magnetic_order": "none"}, "structure": {"cell": {"a": 5.545, "c": 13.875}, "sites": [["Ag", "6a", 0, 0, 0.25], ["Ta", "6b", 0, 0, 0], ["O", "18e", 0.4386, 0, 0.25]], "relaxed_in": "optB88-vdW", "starting_structure": "a measured one from the Crystallography Open Database", "before_relaxation": {"space_group": "R3c", "cell": {"a": 5.528, "c": 13.716}, "sites": [["Ag", "6a", 0, 0, 0], ["Ta", "6a", 0, 0, 0.2492], ["O", "18b", 0.0097, 0.4499, 0.4982]]}}, "measured": ["Measured at an unlisted temperature, in space group R3c: a = 5.528 Å and c = 13.716 Å (Zeitschrift für Kristallographie 177, 53, 1986; COD 8103400). The relaxed volume is 1.8% larger. The relaxed crystal is more symmetric than the measured one: its cell's shape differs by strains of up to 0.6%, and its atoms are displaced by up to 0.06 Å."], "notes_on_the_results": {"notes": ["Relaxed AgTaO₃: space group R-3c, 10 atoms in the primitive cell, 12.32 Å³ per atom, 9.08 g/cm³", "The crystal began in space group R3c with 10 atoms in the primitive cell, and ended within 0.03 Å of this higher symmetry.", "Neighbours: Ag has 9 O (3 at 2.43 and 6 at 2.83 Å) [3 more O at 3.11 Å]. Ta has 6 O at 2.00 Å [TaO₆ octahedron]. O has 2 Ta at 2.00 Å (160° apart) and 3 Ag (1 at 2.43 and 2 at 2.83 Å). The shortest Ag–Ta distance is 3.40 Å, Ag–Ag 3.95 Å and Ta–Ta 3.95 Å.", "Formation energy: −2.228 eV per atom, from fcc Ag (space group Fm-3m), bcc Ta (space group Im-3m) and O₂ molecules.", "Magnetism: no moments survive from a start with parallel spins.", "Band gap (optB88-vdW): 1.92 eV, indirect, from a point near k = (0.53, 0, 0.11) to the zone-boundary point k = (0, 0.5, 1). The least direct gap is 2.01 eV, at the zone-boundary point k = (0, 0.5, 1). Here k is in the reciprocal axes of the conventional cell."]}, "run_times": {"this_calculation": ["VASP, optB88-vdW single point (10 atoms, 50 k-points, spin-polarised, light settings): 51 s on 16 vCPUs (Intel Xeon).", "The learned potential PET-OMat, finite-difference Hessian to precondition DFT's relaxation, 2 runs (10 atoms): 9 s each on 4 vCPUs (AMD EPYC).", "VASP, optB88-vdW relaxation, 2 runs (10 atoms): 4.7 min (50 k-points, 6 steps) and 5.2 min (196 k-points, 3 steps) on 16 vCPUs (Intel Xeon).", "VASP, optB88-vdW single point with band energies (10 atoms, 4×4×4 k-mesh, bands at 80 k-points): 1.8 min on 16 vCPUs (Intel Xeon).", "Together these used 3.4 vCPU-hours."]}}